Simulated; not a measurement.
{"formula": "LaAgSnTe3", "space_group": "Cmcm", "property": "relaxed structure and formation energy", "method": {"name": "r²SCAN+rVV10", "program": "dft"}, "notes": ["A learned potential took the relaxation's first steps, and DFT finished it. No distortion of lower symmetry was looked for, except any that an order of spins or orbitals brings, so the crystal may be unstable against one.", "The values with spin–orbit coupling rest on a further run, with no atom moved. All the others leave it out.", "The hull is built from a list of measured and predicted phases of these elements, in the same method. Most of those were relaxed by a learned potential and then loosely by DFT, which in a few left the potential's cell as it was.", "In our tests the cohesive energies of 22 transition metals missed by 0.4 eV per atom on average, and a compound carries its elements' errors in proportion.", "A label such as Te1 counts that element's sites, in the structure's order.", "Our list of phases has no other structure of this formula, so none was compared.", "r²SCAN+rVV10 puts Cu's and Ag's filled d levels too high, so such a compound's gap is typically 0.6 to 1.1 eV too narrow, and can close."], "caution": "Some of these results are doubtful; see the notes after them.", "values": {"formation_energy_eV_per_atom": -0.827, "energy_above_hull_meV_per_atom": 88, "cohesive_energy_eV_per_atom": 3.89, "band_gap_eV": 0.69, "gap_is_direct": false, "least_direct_gap_eV": 1.25, "density_g_per_cm3": 6.63, "volume_Å3_per_atom": 31.24, "magnetic_order": "none", "formation_energy_with_spin_orbit_eV_per_atom": -0.819, "band_gap_with_spin_orbit_eV": 0.6, "least_direct_gap_with_spin_orbit_eV": 1.16, "dimensions_of_bonding": 3, "is_polar": false, "nearest_neighbours_Å": {"Ag–Te": 2.8, "La–Te": 3.22, "Sn–Te": 3.26}, "neighbours": {"Ag": "4 Te (2 at 2.80 and 2 at 2.83 Å) and 4 La at 3.66 Å [AgTe₄ tetrahedron, angles 96 to 115°]", "La": "6 Te (4 at 3.22 and 2 at 3.24 Å) and 4 Ag at 3.66 Å [LaTe₆ octahedron, angles 86 to 94°]", "Sn": "6 Te (4 at 3.26 and 2 at 3.33 Å) [SnTe₆ trigonal prism]", "Te1": "2 Ag at 2.83 Å (102° apart), 2 La at 3.24 Å and 2 Sn at 3.33 Å", "Te2": "1 Ag at 2.80 Å, 2 La at 3.22 Å and 2 Sn at 3.26 Å"}, "shortest_distances_of_other_pairs_Å": {"Ag–Sn": 3.76}, "lowest_mixture_of_other_formulas": [{"formula": "LaTe2", "space_group": "P4bm", "share_of_atoms": 0.5, "formation_energy_eV_per_atom": -1.642, "structure_is_from": "the Materials Project"}, {"formula": "SnTe", "space_group": "Fm-3m", "share_of_atoms": 0.333, "formation_energy_eV_per_atom": -0.283, "structure_is_from": "the Materials Project"}, {"formula": "Ag", "share_of_atoms": 0.167}], "energy_above_that_mixture_meV_per_atom": 88}, "structure": {"cell": {"a": 4.4, "b": 14.668, "c": 11.617}, "sites": [["Ag", "4c", 0, 0.477, 0.25], ["La", "4a", 0, 0, 0], ["Sn", "4c", 0, 0.7688, 0.25], ["Te", "4c", 0, 0.0984, 0.25], ["Te", "8f", 0, 0.3496, 0.0704]], "relaxed_in": "r²SCAN+rVV10", "before_relaxation": {"source": "a calculated one from the Open Quantum Materials Database", "space_group": "Cmcm", "cell": {"a": 4.396, "b": 14.849, "c": 11.585}, "sites": [["Ag", "4c", 0, 0.4749, 0.25], ["La", "4a", 0, 0, 0], ["Sn", "4c", 0, 0.7688, 0.25], ["Te", "4c", 0, 0.0979, 0.25], ["Te", "8f", 0, 0.3491, 0.0679]]}}, "notes_on_the_results": {"notes": ["With a gap as narrow as this crystal's, r²SCAN+rVV10 can put the wrong valley lowest, as it does in Ge.", "Through its 4 Te, Ag shares edges with 4 La and 3 Sn, and corners with 2 Ag (Ag–Te–Ag 102°) and 2 Sn. Through its 6 Te, La shares edges with 4 Ag, 2 La and 2 Sn, and corners with 2 La (La–Te–La 127°) and 8 Sn. Through its 6 Te, Sn shares faces with 2 Sn, edges with 3 Ag and 2 La, and corners with 2 Ag and 8 La.", "The formation energy is relative to fcc Ag, double hcp La, grey Sn and trigonal Te.", "No moments survive from a start with parallel spins.", "The band gap is indirect, from a point near k = (0.14, 0, 0) to the zone-boundary point k = (0.5, 0.5, 0). The least direct gap lies at the zone-boundary point k = (0.5, 0.5, 0). Here k is in the reciprocal axes of the conventional cell."], "on_the_method": {"known_error": "On compounds with a large volume per atom in our tests, it missed measured formation enthalpies by 0.06 eV per atom and volumes by 1.7% on average. Its competing phases and elements may have used any of our builds. Put on one zero, their energies agreed within 0.13 meV per atom in nine of ten, but about one magnetic run in fifty ended in another state."}}, "run_times": {"relaxation_and_ground_state": ["The learned potential PET-MAD, first guess at the structure, which DFT may not use (12 atoms): 24 s on 4 vCPUs (AMD EPYC).", "r²SCAN+rVV10 single point, 2 runs (12 atoms): 13 s (48 k-points) and 18 s (24 k-points, spin-polarised) on 4 vCPUs (AMD EPYC).", "r²SCAN+rVV10 single point (12 atoms, 160 k-points): 12 s on 16 vCPUs (AMD EPYC).", "r²SCAN+rVV10 relaxation, 2 runs (12 atoms): 11 s (120 k-points, 2 steps) and 17 s (81 k-points, 7 steps) on 16 vCPUs (AMD EPYC).", "r²SCAN+rVV10 single point with band energies (12 atoms, 80 k-points, bands at 83 k-points): 19 s on 16 vCPUs (AMD EPYC).", "r²SCAN+rVV10 single point with band energies (12 atoms, 80 k-points, bands at 12 k-points): 23 s on 4 vCPUs (AMD EPYC).", "r²SCAN+rVV10+SOC single point with band energies (12 atoms, 48 k-points, bands at 11 k-points): 19 s on 16 vCPUs (AMD EPYC).", "Together these used 26 vCPU-minutes."]}}